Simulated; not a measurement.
{"formula": "LaNi4As2", "space_group": "R-3m", "property": "plasma frequency and Fermi velocity", "method": {"name": "r²SCAN", "program": "The DFT code and BoltzTraP2 26.3.1", "known_error": "In our tests on 28 metals, its plasma frequencies missed the measured ones by 13% in the median and were mostly too high, most of all in the magnets Fe and FeSn, at 1.7 and 2.6 times the measured."}, "notes": ["BoltzTraP2 interpolated the bands from 540 irreducible k-points. The sums over the Fermi surface are at 300 K, without spin–orbit coupling. The plasma frequency is Drude's, unscreened. All electrons are taken to have one mean free path λ, which isn't calculated. Correlations that make electrons heavier are left out."], "values": {"plasma_frequency_eV": 3.93, "rms_fermi_velocity_1e5_m_per_s": 3.87, "resistivity_times_mean_free_path_1e-16_ohm_m2": 12.9, "lowest_plasma_frequency_eV": 2.24, "highest_plasma_frequency_eV": 4.55, "resistivity_times_mean_free_path_along_best_axis_1e-16_ohm_m2": 9.55, "resistivity_times_mean_free_path_along_worst_axis_1e-16_ohm_m2": 43.2}, "structure": {"cell": {"a": 4.011, "c": 22.952}, "sites": [["La", "3a", 0, 0, 0], ["Ni", "6c", 0, 0, 0.1433], ["Ni", "6c", 0, 0, 0.4414], ["As", "6c", 0, 0, 0.2447]], "relaxed_in": "r²SCAN", "starting_structure": "a calculated one from the Alexandria database"}, "ground_state": {"method": "r²SCAN", "program": "dft", "energy_above_hull_meV_per_atom": 62, "magnetic_order": "none"}, "notes_on_the_results": {"notes": ["The plasma frequency is 4.55 eV in the ab plane and 2.24 along c, with a root mean square of 3.93. On their own k-mesh, these sums have 0.60 states per eV and atom at the Fermi level.", "The resistivity times λ is 9.55 × 10⁻¹⁶ Ω m² in the ab plane and 43.2 along c, with a harmonic mean of 12.9."]}, "run_times": {"this_property": ["r²SCAN single point with band energies, 2 runs (7 atoms, 400 k-points): 14 s (bands at 80 k-points) and 23 s (bands at 213 k-points) on 4 vCPUs (AMD EPYC).", "r²SCAN single point with band energies, 3 runs (7 atoms, 400 k-points): from 10 s (bands at 540 k-points) to 11 s (bands at 320 k-points) on 16 vCPUs (AMD EPYC), summing to 32 s.", "BoltzTraP2, band interpolation and Boltzmann transport, 3 runs (7 atoms, 6 bands): from 5 s (80 irreducible k-points) to 5 s (540 irreducible k-points) on 4 vCPUs (Intel Xeon), summing to 15 s.", "Together these used 12 vCPU-minutes."]}}